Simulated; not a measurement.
{"formula": "TbInO3", "space_group": "P6_3cm", "property": "piezoelectric response", "method": {"name": "r²SCAN, from the Berry phases and stresses of strained cells, the Born charges and the vibrations at Γ, at 0 K", "program": "our DFT code", "known_error": "In our tests of r²SCAN on three crystals like wurtzite, d₃₃ was 2 to 20% from the measured one, and a soft crystal's coefficients, or those whose electrons' and atoms' parts largely cancel, can be much further off; none of those tests used our PAW files with 4f in the core."}, "notes": ["The coefficients are the independent ones of one domain, in Voigt's notation, with x along a and y in the plane of a and b. e is for a held strain, and d for a free crystal. Both change sign in the inverted crystal.", "The remaining notes are on the crystal's structure and ground state.", "Tb is calculated as trivalent, with its 4f electrons held in the core, so their moment and levels are left out. Its PAW file is pslibrary's, regenerated with an added f projector that was set by agreement with VASP.", "Tb's filled 4f level can really lie above the anions' bands, and narrow the gap greatly.", "The gap in r²SCAN is usually too narrow, unless a real 4f level lies inside it."], "caution": "Some of these results are doubtful; see the notes after them.", "values": {"largest_longitudinal_e_C_per_m2": 0.01, "largest_longitudinal_d_pC_per_N": 0.2, "largest_shear_d_pC_per_N": 0.3, "size_of_hydrostatic_d_pC_per_N": 0.2, "largest_longitudinal_g_mV_m_per_N": 1.9, "largest_thickness_coupling_k2_percent": 0.0, "largest_shear_thickness_coupling_k2_percent": 0.0, "largest_clamped_film_e31f_C_per_m2": 0.05, "largest_harvesting_figure_GPa": 0.02, "e_C_per_m2": {"e15": 0.01, "e31": -0.04, "e33": 0.01}, "d_pC_per_N": {"d15": 0.2, "d31": -0.2, "d33": 0.2}, "elastic_constants_GPa": {"C11": 231, "C12": 120, "C13": 118, "C33": 274, "C44": 71.4}}, "structure": {"cell": {"a": 6.312, "c": 12.279}, "sites": [["Tb", "2a", 0, 0, 0], ["Tb", "4b", "1/3", "2/3", 0.0374], ["In", "6c", 0.3335, 0, 0.2712], ["O", "2a", 0, 0, 0.3027], ["O", "4b", "1/3", "2/3", 0.2429], ["O", "6c", 0.3053, 0, 0.1004], ["O", "6c", 0.3626, 0, 0.4402]], "relaxed_in": "r²SCAN", "starting_structure": "a measured one from the Crystallography Open Database"}, "ground_state": {"method": "r²SCAN", "program": "our DFT code", "energy_above_hull_meV_per_atom": 0, "magnetic_order_without_4f_moments": "none"}, "notes_on_the_results": {"notes": ["The longitudinal e is largest in size along c, at +0.01 C/m². Of that, −0.06 comes from the electrons with the atoms held, and +0.07 from the atoms' shifts, to which the vibration at 329 cm⁻¹ (69% O and 29% In, by kinetic energy) gives +0.07.", "A plate's most nearly longitudinal thickness vibration has a coupling k² of under 0.1%, however the plate is cut. A shear thickness vibration's k² is under 0.1% in any cut.", "In a film that its substrate holds in the plane, the transverse coefficient e₃₁,f, which is the charge on its faces for a stretch in the plane, is up to 0.05 C/m² in size, with the film's normal along c. The harvesting figure e₃₁,f²/ε is under 0.1 GPa.", "In size, the largest longitudinal d is 0.2 pC/N, along c. The largest voltage coefficient g of a plate with electrodes on its faces, which is d over the free crystal's permittivity, both along its normal, is 1.9 mV m/N, along c. The largest shear coefficient of any cut is 0.3 pC/N in size, with the field along any direction 42° from c, and the shear in a plane that contains the field. The hydrostatic coefficient, which is the polarisation that an equal pressure on all sides gives, is 0.2 pC/N in size. For a field along the polar axis, in whichever sense gives the larger result, the least of the three principal strain coefficients is −0.2 pC/N. That is no further from zero than its error of 0.8 pC/N, so its sign isn't settled.", "No total e here reaches 0.1 C/m², and two programs' values can differ by 0.02 C/m², so e and the figures that follow from it are rough.", "The remaining notes are on the crystal's structure and ground state.", "Learned potentials relaxed some other structures of this formula and put them higher, and DFT didn't calculate them, so one may still be lower."]}, "run_times": {"this_property": ["Our DFT code, r²SCAN DFPT Γ-point phonons, permittivity and Born charges with their ground state (30 atoms, 75 k-points, 144-point k-mesh for the field's response in a reduced basis): 37 min on 16 vCPUs (AMD EPYC).", "Our DFT code, r²SCAN single point with Berry-phase polarisation, 5 runs (30 atoms, 32 k-points): 33 to 59 s each on 4 vCPUs (Intel Xeon), summing to 3.6 min.", "Together these used 10 vCPU-hours."]}}